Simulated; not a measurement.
{"formula": "K3Ca2UTe6", "space_group": "C2/m", "property": "magnetic ground state among collinear orders", "method": {"name": "r²SCAN+rVV10", "program": "dft", "known_error": "On compounds of Ce, Yb and the actinides in our tests, it told rightly whether a magnet has a net moment or is an antiferromagnet in 29 of 41, and gave moments to 30 of 43 that have no magnetic order. Its competing phases and elements may have used any of our builds. Put on one zero, their energies agreed within 0.13 meV per atom in nine of ten, but about one magnetic run in fifty ended in another state."}, "notes": ["The moments are spins alone, and a site's is that within a sphere whose radius is about 0.4 of its atom's shortest bond.", "A label such as Te1 counts that element's sites, in the structure's order.", "The values with spin–orbit coupling rest on a further run, with no atom moved and the spins started along c. All the others leave it out. A small change in an actinide's spin doesn't show that the coupling matters little.", "A partly filled 5f shell has several states in r²SCAN, and a calculation can end in one that is up to 0.1 eV per atom above the lowest, with another gap and another ranking of the magnetic orders.", "The moments on uranium are the spins alone, without the orbital moment, which opposes the spin and is usually as large or larger. The real moments on uranium, and their order, may be quite different, or they may vanish.", "With moments on an open 5f shell, the gap in r²SCAN+rVV10 was typically one to two thirds of HSE06's in our tests, both without spin–orbit coupling, which may narrow them.", "With spin–orbit coupling a gap in r²SCAN+rVV10 is usually too narrow, so it needn't be nearer the real one than the gap without."], "caution": "Some of these results are doubtful; see the notes after them.", "structure": {"cell": {"a": 7.841, "b": 13.574, "c": 8.473, "beta": 107.95}, "sites": [["K", "2a", 0, 0, 0], ["K", "4g", 0, 0.3279, 0], ["Ca", "4h", 0, 0.1659, 0.5], ["U", "2d", 0, 0.5, 0.5], ["Te", "4i", 0.2556, 0, 0.7133], ["Te", "8j", 0.2289, 0.3414, 0.7116]], "relaxed_in": "r²SCAN+rVV10", "starting_structure": "a calculated one from the Alexandria database"}, "values": {"magnetic_order": "antiferromagnetic", "kind_of_order_is_decided_in_this_method": true, "net_moment_μB_per_formula_unit": 0.0, "site_moments_μB": {"U": [1.7, -1.7], "Te1": [0.07, -0.07], "Te2": [0.07, -0.07]}, "with_spin_orbit": {"sizes_of_spin_moments_μB": {"U": 1.52}}, "without_it_on_the_same_k_points": {"sizes_of_spin_moments_μB": {"U": 1.7}}, "list_of_orders": [{"order": "the ground state's order (spins opposed in all of the U–U pairs at 7.84 Å and all at 8.47 Å)", "energy_meV_per_magnetic_atom": -9.2}, {"order": "spins opposed in half of the U–U pairs at 7.84 Å and none at 8.47 Å", "energy_meV_per_magnetic_atom": -8.8}, {"order": "spins opposed in half of the U–U pairs at 7.84 Å and all at 8.47 Å", "energy_meV_per_magnetic_atom": -8.8}, {"order": "spins opposed in all of the U–U pairs at 7.84 Å and none at 8.47 Å", "energy_meV_per_magnetic_atom": -8.5}, {"order": "parallel spins", "energy_meV_per_magnetic_atom": 0}]}, "ground_state": {"method": "r²SCAN+rVV10", "program": "dft", "energy_above_hull_meV_per_atom": 0}, "notes_on_the_results": {"notes": ["By their coarse meshes of k-points, the list's energies can be several meV off.", "Spins are opposed in 2/3 of the U–U pairs at 7.84 Å and in all at 8.47 Å. With its spins parallel, the net moment is 1.00 μB per formula unit, which counts the spin outside the spheres too.", "This is the lowest state found from seven collinear starts. The list's distances and energies, per U, are from rougher runs with fewer k-points, on the structure relaxed from parallel spins. With the full k-points, and relaxed only where that promised a gain, this state lies 9.1 meV per U below parallel spins. Relaxing this order promised next to no gain, so its structure is the one to which the parallel start relaxed. The list leaves out further states, from −2.7 up.", "The ground state's band edges weren't searched for again with spin–orbit coupling, so its gap with that may be too wide."]}}